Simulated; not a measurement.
{"formula": "Mn2O3", "space_group": "R-3", "property": "effective masses", "method": {"name": "r²SCAN+U without spin–orbit coupling or phonons, as the bare bands' conductivity masses, averaged over each edge's carriers at 300 K", "program": "The DFT code and BoltzTraP2 26.3.1", "known_error": "We have no test on magnets, whose masses depend strongly on the functional and the U."}, "notes": ["A carrier's mass is the harmonic mean over directions.", "The distance to the next band is the least at one k-point, among the states within 0.1 eV of the edge.", "A density-of-states mass is that of one band with both spins which would hold as many carriers.", "The moments are held in their order, which a real crystal may have lost at 300 K. Another order, even of nearly the same energy, can halve or double a heavy mass.", "These masses can depend strongly on the U, and with the same U two codes differed by a quarter in one of our tests. Real carriers in such a crystal may hop as small polarons, which are left out.", "The remaining notes are on the crystal's structure and ground state.", "A real form can lie above another if it is made at high pressure or temperature. DFT can also misrank two forms, as r²SCAN puts rutile above anatase, and hcp Co above bcc.", "In our tests on oxides of divalent Mn or Ni, the gap in r²SCAN with a U was mostly too narrow, by up to 1.8 eV.", "r²SCAN+U can choose the wrong magnetic order, or give one to a crystal that really has none."], "caution": "Some of these results are doubtful; see the notes after them.", "structure": {"cell": {"a": 10.358, "c": 25.872}, "sites": [["Mn", "3a", 0, 0, 0], ["Mn", "3b", 0, 0, 0.5], ["Mn", "6c", 0, 0, 0.1125], ["Mn", "6c", 0, 0, 0.2659], ["Mn", "6c", 0, 0, 0.3847], ["Mn", "9d", 0.5, 0, 0.5], ["Mn", "9e", 0.5, 0, 0], ["Mn", "18f", 0.0013, 0.4986, 0.7516], ["Mn", "18f", 0.0108, 0.5044, 0.3735], ["Mn", "18f", 0.0186, 0.5063, 0.8727], ["O", "18f", 0.0087, 0.1512, 0.4302], ["O", "18f", 0.0124, 0.1546, 0.6601], ["O", "18f", 0.0125, 0.1648, 0.1487], ["O", "18f", 0.0084, 0.1519, 0.9336], ["O", "18f", 0.0372, 0.4054, 0.6938], ["O", "18f", 0.0369, 0.2942, 0.5241], ["O", "18f", 0.0413, 0.228, 0.7746], ["O", "18f", 0.044, 0.252, 0.2734]], "relaxed_in": "r²SCAN+U (U = 1.7 eV on Mn)", "starting_structure": "a measured one from the Crystallography Open Database"}, "values": {"electron_mass_mₑ": 1.7, "electron_masses_by_direction_mₑ": {"in the ab plane": 1.8, "along c": 1.5}, "electron_density_of_states_mass_mₑ": 1.8, "effective_density_of_conduction_states_at_300_K_per_cm3": 6.1e+19, "conduction_bottom_at": "Γ", "distance_to_the_next_conduction_band_of_its_spin_eV": 0.0, "distance_to_the_conduction_bottom_of_the_other_spin_eV": 1.77, "hole_mass_mₑ": 1.8, "hole_masses_by_direction_mₑ": {"in the ab plane": 1.8, "along c": 2.0}, "hole_density_of_states_mass_mₑ": 1.7, "effective_density_of_valence_states_at_300_K_per_cm3": 5.7e+19, "valence_top_at": "Γ", "distance_to_the_next_valence_band_of_its_spin_eV": 0.0, "distance_to_the_valence_top_of_the_other_spin_eV": 1.25}, "ground_state": {"method": "r²SCAN+U", "program": "dft", "energy_above_hull_meV_per_atom": 64, "magnetic_order": "ferrimagnetic"}, "notes_on_the_results": {"notes": ["Two bands of one spin meet at the conduction bottom, to within 5 meV.", "Two bands of one spin meet at the valence top, to within 5 meV.", "The gap of these bands, 0.18 eV, is well under HSE06's, 1.38, but HSE06 can overstate the gaps of such compounds, so either may be the nearer.", "The real crystal may be a metal, without these band edges.", "The remaining notes are on the crystal's structure and ground state.", "The crystal lies 64 meV per atom above another structure of this formula, a measured one (COD 9007520) in space group Pbca."]}, "run_times": {"this_property": ["r²SCAN+U single point with band energies, 12 runs (80 atoms, 4×4×4 k-mesh, spin-polarised): from 70 s (bands at 1 k-point) to 6.3 min (bands at 108 k-points) on 16 vCPUs (AMD EPYC), summing to 52 min.", "BoltzTraP2, band interpolation and Boltzmann transport (80 atoms, 15 bands, 353 irreducible k-points): 4 s on 4 vCPUs (AMD EPYC).", "Together these used 14 vCPU-hours."]}}